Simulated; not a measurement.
{"formula": "Y2GeO5", "space_group": "Pnma", "property": "spin–orbit splittings at the band edges", "method": {"name": "r²SCAN with spin–orbit coupling", "program": "dft", "known_error": "In our tests on 11 semiconductors with no atom heavier than tellurium, r²SCAN's split-off energies were typically 5% under the measured ones (in Carrier and Wei, arXiv:cond-mat/0403409), while its gaps are usually too narrow, and its spin splittings have had only one test against measurement (Sakano et al., arXiv:1205.3005)."}, "notes": ["The bands, and so the gap, were made self-consistent with spin–orbit coupling, with no atom moved.", "The crystal has an inversion, which with time reversal keeps every level twofold, so no band's spins are split.", "Coordinates of k are in the reciprocal axes of the conventional cell.", "The remaining notes are on the crystal's structure and ground state.", "The gap in r²SCAN is typically 20 to 30% too narrow, by our tests."], "structure": {"cell": {"a": 10.272, "b": 3.696, "c": 11.009}, "sites": [["Y", "4c", 0.107, 0.25, 0.2189], ["Y", "4c", 0.1365, 0.25, 0.5552], ["Ge", "4c", 0.1781, 0.25, 0.877], ["O", "4c", 0.0123, 0.25, 0.8437], ["O", "4c", 0.224, 0.25, 0.0352], ["O", "4c", 0.2609, 0.25, 0.7305], ["O", "4c", 0.2689, 0.25, 0.3794], ["O", "4c", 0.4918, 0.25, 0.1049]], "relaxed_in": "r²SCAN", "starting_structure": "a calculated one from the Alexandria database"}, "values": {"r²SCAN_gap_without_the_coupling_eV": 4.29, "r²SCAN_gap_with_the_coupling_eV": 4.29, "valence_top_at": "near k = (0.33, 0.39, 0)", "conduction_bottom_at": "Γ", "valence_spin_splitting_meV": 0, "valence_spin_splitting_coefficient_α_eV_Å": 0, "conduction_spin_splitting_meV": 0, "conduction_spin_splitting_coefficient_α_eV_Å": 0}, "ground_state": {"method": "r²SCAN", "program": "dft", "energy_above_hull_meV_per_atom": 0, "magnetic_order": "none"}, "notes_on_the_results": {"notes": ["Without the coupling, neither edge is a threefold level that lies clear of the other bands, so no split-off energy is given."]}, "run_times": {"this_property": ["r²SCAN+SOC single point with band energies (32 atoms, 24 k-points, with a search for the band edges over many further k-points): 35 s on 16 vCPUs (AMD EPYC)."]}}